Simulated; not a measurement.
{"formula": "NiTe2", "space_group": "P-3m1", "property": "sound speeds, the Debye temperature, and rough estimates of the thermal conductivity", "method": {"name": "Christoffel's equation for sound, starting from the crystal as relaxed in revTPSS", "program": "VASP 6.6.1", "run_in": "revTPSS", "by_quantity": ["Debye temperature, longitudinal speed of sound, transverse speed of sound: revTPSS, from the elastic constants"], "in_general": "The elastic constants, from strained cells in the ground state's own method, give the speeds and the Debye temperature. Cahill's model gives the conductivity of a glass, and Slack's formula a rough one for the crystal, with no scattering calculated and the anharmonicity guessed from Poisson's ratio. In our test on 51 measured crystals, with r²SCAN's elastic constants, Slack's was typically off by a factor of 2.6, either way. The ground state's own program gives the stresses. Our own scripts fit the elastic constants to them, and apply the published formulas.", "caveats": ["revTPSS has no long-range dispersion forces, so any speed that rests on contacts between neutral layers, chains or molecules is unsure."]}, "notes": ["revTPSS has no long-range dispersion forces, so any speed that rests on contacts between neutral layers, chains or molecules is unsure."], "values": {"longitudinal_sound_speed_of_a_polycrystal_in_km/s": 3.42, "shear_sound_speed_of_a_polycrystal_in_km/s": 1.86, "Debye_mean_of_the_sound_speeds_in_km/s": 2.01, "highest_sound_speed_in_any_direction_in_km/s": 4.12, "lowest_sound_speed_in_any_direction_in_km/s": 1.46, "acoustic_impedance_of_a_polycrystal_in_MRayl": 26.7, "Debye_temperature_from_the_elastic_constants_in_K": 213, "least_lattice_thermal_conductivity_at_300_K_by_Cahill's_model_in_W/(m_K)": 0.48, "lattice_thermal_conductivity_at_300_K_by_Slack's_formula_in_W/(m_K)": null}, "structure": {"cell": {"a": 3.826, "c": 5.264}, "sites": [["Ni", "1a", 0, 0, 0], ["Te", "2d", "1/3", "2/3", 0.2466]], "relaxed_in": "revTPSS", "starting_structure": "a measured one from the Crystallography Open Database"}, "notes_on_the_results": {"notes": ["Sound, from the elastic constants by VASP's revTPSS: in a polycrystal 3.42 km/s lengthwise and 1.86 in shear, from a bulk modulus of 55.7 GPa, a shear modulus of 26.9 GPa and a density of 7.81 g/cm³. Its acoustic impedance is 26.7 MRayl.", "The three waves' speeds in km/s are 4.06, 2.37 and 1.46 along a; 2.74, 1.66 and 1.66 along c. Over all directions they range from 1.46 to 4.12.", "Debye temperature: 213 K, from a mean speed of 2.01 km/s, which is over the single crystal's directions and weights the slowest waves most.", "Cahill's model gives 0.48 W/(m K) at 300 K for the conductivity that its lattice would have as a glass, which is roughly the least that it could have.", "In revTPSS it is a metal, whose electrons carry and scatter heat, so Slack's estimate is left out."]}, "run_times": {"this_calculation": ["The learned potential PET-OMat, finite-difference Hessian to precondition DFT's relaxation, 4 runs (3 atoms): 9 to 12 s each on 4 vCPUs (AMD EPYC), summing to 41 s.", "VASP, revTPSS relaxation in a fixed cell for the elastic constants, 4 runs (3 atoms, 5,054 k-points): from 9.4 min (3 steps) to 15 min (4 steps) on 32 vCPUs (AMD EPYC), summing to 50 min.", "Together these used 27 vCPU-hours."]}}